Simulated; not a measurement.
{"formula": "MoSi2", "space_group": "I4/mmm", "property": "barrier to an atom's migration", "of": {"atom": "Si", "mechanism": "interstitial", "path": "the easiest"}, "method": {"name": "r²SCAN in a supercell, on paths from nudged elastic bands in the learned potential PET-MAD", "program": "The DFT code, with UPET 0.3.1 and ASE 3.30 for the paths"}, "notes": ["The barrier is the least energy, above the lowest form of one isolated interstitial, at which the hops that were found join into an endless path. The energy to make the interstitial, its binding to other defects, and zero-point motion are left out.", "The supercell has 48 atoms and repeats every 9.1 Å, with the crystal's lattice held. The interstitial is neutral, since the crystal is a metal.", "The potential's own values, the hops' lengths and the size corrections come from structures that the learned potential PET-MAD relaxed and DFT didn't. The potential was trained on r²SCAN.", "Each energy has its own size correction, for the strain between the defect and its periodic copies, which the potential finds in a cell of 288 atoms.", "Fixed settings of the search for hops, unless a run says otherwise: BFGS relaxes the defect's forms to 0.015 eV/Å or for 150 steps, whichever comes first. A band starts with 5 to 9 images between its ends, and has springs of 1 eV/Å² and the improved tangent. FIRE moves it to 0.3 eV/Å or for 25 steps, and then, with its top image climbing and looser limits for the others, to 0.04 eV/Å or for 80 steps. A band that passes a resting place is split there. A top image that hasn't settled is then moved on its own, by BFGS. A hop is given up if its ends relax to other places, if over 0.12 eV/Å is left on its top image, or if an atom jumps over 2.2 Å between images. In a larger cell BFGS relaxes each form and saddle to 0.01 eV/Å or for 110 steps, with a saddle kept from moving along its band. Any band still running 120 minutes into the search is stopped, and so is any relaxation at 180 minutes.", "Fixed settings of DFT's correction of a hop: it takes up to 10 quasi-Newton steps, which start from the potential's force constants and move no atom over 0.2 Å. They end once the next is predicted to change the energy by under 0.02 eV, or 0.06 after the last that is allowed, and that change is added. A saddle whose first forces reach 0.15 eV/Å (rms) is also tested by a step off it."], "caution": "Some of these results are doubtful; see the notes after them.", "values": {"barrier_eV": 0.36, "path_crosses_the_crystal": "in the ab plane", "hops_calculated_in_DFT": [{"between": "two like interstitial sites", "atoms_move_by_Å": [1.73, 1.73], "saddle_above_the_lowest_form_eV": 0.36}], "neighbours_of_the_atom_that_moves_farthest": {"at_the_limiting_saddle": "4 Si at 2.21 to 2.32 Å and 3 Mo at 2.41 to 2.53 Å", "nearest_other_atom_there": "Mo at 2.99 Å"}, "size_correction_in_the_barrier_eV": -0.06, "by_the_learned_potential_alone": {"barrier_eV": 0.5, "energies_along_the_limiting_hop_without_size_correction_eV": [0.0, 0.23, 0.54, 0.56, 0.49, 0.18, 0.0], "limiting_hop_bows_by_Å": 0.0}}, "structure": {"cell": {"a": 3.202, "c": 7.819}, "sites": [["Mo", "2a", 0, 0, 0], ["Si", "4e", 0, 0, 0.3353]], "relaxed_in": "r²SCAN", "starting_structure": "a measured one from the Crystallography Open Database"}, "ground_state": {"method": "r²SCAN", "program": "dft", "energy_above_hull_meV_per_atom": 0, "magnetic_order": "none"}, "notes_on_the_results": {"notes": ["As the potential relaxes it, without DFT, the interstitial is at (0.00, 0.50, 0.25), with 4 Si at 2.17 Å and 4 Mo at 2.52 Å.", "On the potential's interstitial and saddle, r²SCAN found forces of 0.18 eV/Å (rms). Relaxing them in r²SCAN moved atoms by up to 0.10 Å. That took 1 step for the interstitial and 1 step for the saddle.", "No barrier is given for all three directions, since the search in the learned potential failed to reach the saddle of a hop that may decide the barrier, and a second search, in PET-OMat, gave no sound path either.", "In the supercell the potential has 0.56 eV for the saddle that limits its own easiest path, and on the same structures, with no atom moved, a second potential, PET-OMat, has 0.53 eV.", "The search follows a limited number of forms and hops, and can miss a lower path. Of 22 candidate hops, 19 were followed to a saddle."]}, "run_times": {"this_property": ["The learned potential PET-MAD, relaxations and nudged elastic bands for an interstitial's hops (49 atoms, at least 19 paths, minima and saddles relaxed again with 289 atoms): 55 min on 16 vCPUs (AMD EPYC).", "The learned potential PET-MAD, finite-difference Hessian to precondition DFT's steps, 2 runs (49 atoms): 56 to 57 s each on 4 vCPUs (AMD EPYC).", "r²SCAN single point, 5 runs (49 atoms, 5×5×5 k-mesh): 41 s to 3.3 min each on 16 vCPUs, summing to 8.8 min.", "Together these used 17 vCPU-hours."]}}